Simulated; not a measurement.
{"formula": "KThP3O10", "space_group": "P2_12_12_1", "property": "band gap", "method": {"name": "HSE06, without phonons or spin–orbit coupling, but for the values that name the coupling", "program": "dft"}, "notes": ["The change that spin–orbit coupling makes to the gap is from HSE06 made self-consistent with it.", "HSE06's band edges weren't searched for again with the coupling, so its gap with that may really be narrower.", "Coordinates of k are in the reciprocal axes of the conventional cell."], "caution": "The crystal's structure or ground state is in some doubt; see the notes after the results.", "values": {"band_gap_eV": 7.23, "gap_type": "direct", "valence_top_at": "Γ", "conduction_bottom_at": "Γ", "least_direct_gap_eV": 7.23, "band_gap_with_spin_orbit_eV": 7.23, "least_direct_gap_with_spin_orbit_eV": 7.23}, "structure": {"cell": {"a": 8.25, "b": 10.064, "c": 10.21}, "sites": [["K", "4a", 0.1576, 0.0142, 0.0806], ["Th", "4a", 0.1119, 0.4973, 0.0982], ["P", "4a", 0.0239, 0.6214, 0.759], ["P", "4a", 0.2003, 0.2675, 0.3738], ["P", "4a", 0.2284, 0.7487, 0.3663], ["O", "4a", 0.0113, 0.5336, 0.8775], ["O", "4a", 0.0927, 0.5583, 0.638], ["O", "4a", 0.1022, 0.3667, 0.295], ["O", "4a", 0.1222, 0.8631, 0.408], ["O", "4a", 0.1314, 0.1287, 0.3759], ["O", "4a", 0.1289, 0.7501, 0.795], ["O", "4a", 0.1492, 0.1807, 0.7618], ["O", "4a", 0.1468, 0.6403, 0.2889], ["O", "4a", 0.1714, 0.2995, 0.9809], ["O", "4a", 0.2448, 0.3192, 0.5087]], "relaxed_in": "r²SCAN", "starting_structure": "a calculated one from the Materials Project"}, "ground_state": {"method": "r²SCAN", "program": "dft", "energy_above_hull_meV_per_atom": 0, "band_gap_eV": 5.8, "band_gap_with_spin_orbit_eV": 5.69, "magnetic_order": "none"}, "notes_on_the_results": {"notes": ["The valence bands are as high at a point near k = (0.33, 0, 0), to within 0.01 eV.", "The remaining notes are on the crystal's structure and ground state.", "The ground state's band edges weren't searched for again with spin–orbit coupling, so its gap with that may be too wide."], "on_the_method": {"known_error": "In our tests on 19 crystals other than halides to which it gave over 6 eV, HSE06 missed the measured gap, mostly an edge of absorption, by 0.65 eV on average, and was usually too narrow."}}, "run_times": {"this_property": ["HSE06 single point with band energies, 2 runs (60 atoms): 19 s (4 k-points, bands at 2 k-points) and 52 s (8 k-points, bands at 8 k-points) on 32 vCPUs (AMD EPYC).", "HSE06+SOC single point with band energies (60 atoms, 4 k-points, bands at 2 k-points): 2.3 min on 32 vCPUs (AMD EPYC).", "Together these used 1.9 vCPU-hours."]}}